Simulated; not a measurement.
{"formula": "InGaF4", "space_group": "Cmcm", "property": "infrared spectrum", "method": {"name": "r²SCAN, from the harmonic vibrations at Γ and the Born charges", "program": "dft", "known_error": "In our tests of r²SCAN on 200 measured infrared and Raman lines of 41 crystals, half of the frequencies were within 1.6% and nine in ten within 7%, soft ones worst, but no intensity was compared with a measurement."}, "notes": ["By symmetry, the optical modes are 4Ag + 3B1g + B2g + 4B3g, seen in Raman spectra alone; 7B1u + 7B2u + 4B3u, seen in infrared spectra alone; and 3Au, seen in neither.", "Only a few kinds of bond are examined in naming a mode's motion, so it may also stretch others.", "The lines are at their harmonic, transverse frequencies. Stability away from Γ wasn't calculated. Intensities are areas, averaged over directions and for a mole of the formula as it's written. A relative one has the largest as 100, and is null where symmetry forbids the line. Brackets give the direction of the field that is absorbed. Only the main shares of the kinetic energy are given.", "The remaining notes are on the crystal's structure and ground state.", "The gap of a halide in r²SCAN is typically 25 to 35% too narrow, by our tests."], "caution": "Some of these results are doubtful; see the notes after them.", "structure": {"cell": {"a": 3.829, "b": 13.172, "c": 7.503}, "sites": [["In", "4c", 0, 0.2729, 0.25], ["Ga", "4a", 0, 0, 0], ["F", "4b", 0, 0.5, 0], ["F", "4c", 0, 0.0336, 0.25], ["F", "8f", 0, 0.1372, 0.5527]], "relaxed_in": "r²SCAN", "starting_structure": "a calculated one, made by putting other elements into a structure from the Materials Project or the Crystallography Open Database and relaxing it with the learned potential PET-OMat"}, "values": {"infrared_active_lines": 18, "strongest_line_cm-1": 529, "its_intensity_km_per_mol": 343, "total_intensity_km_per_mol": 1704, "highest_polar_longitudinal_frequency_cm-1": 597, "lines": [{"frequency_cm-1": 29, "symmetry": "B3u (∥ a)", "relative_intensity": 15, "raman_active": false, "kinetic_energy": "In 56%, F 23%, Ga 21%"}, {"frequency_cm-1": 30, "symmetry": "B1u (∥ c)", "relative_intensity": 19, "raman_active": false, "kinetic_energy": "In 55%, F 25%, Ga 20%"}, {"frequency_cm-1": 31, "symmetry": "B1g", "relative_intensity": null, "raman_active": true, "kinetic_energy": "In 100%"}, {"frequency_cm-1": 51, "symmetry": "Ag", "relative_intensity": null, "raman_active": true, "kinetic_energy": "In 100%"}, {"frequency_cm-1": 76, "symmetry": "B2u (∥ b)", "relative_intensity": 23, "raman_active": false, "kinetic_energy": "In 53%, F 36%"}, {"frequency_cm-1": 83, "symmetry": "Au", "relative_intensity": null, "raman_active": false, "kinetic_energy": "Ga 52%, F 48%"}, {"frequency_cm-1": 90, "symmetry": "B3g", "relative_intensity": null, "raman_active": true, "kinetic_energy": "In 99%"}, {"frequency_cm-1": 100, "symmetry": "B1u (∥ c)", "relative_intensity": 0, "raman_active": false, "kinetic_energy": "F 63%, Ga 37%"}, {"frequency_cm-1": 117, "symmetry": "Ag", "relative_intensity": null, "raman_active": true, "kinetic_energy": "F 100%"}, {"frequency_cm-1": 152, "symmetry": "B1u (∥ c)", "relative_intensity": 16, "raman_active": false, "kinetic_energy": "F 97%"}, {"frequency_cm-1": 161, "symmetry": "B2u (∥ b)", "relative_intensity": 0, "raman_active": false, "kinetic_energy": "F 87%"}, {"frequency_cm-1": 161, "symmetry": "B3u (∥ a)", "relative_intensity": 15, "raman_active": false, "kinetic_energy": "F 98%"}, {"frequency_cm-1": 164, "symmetry": "B1g", "relative_intensity": null, "raman_active": true, "kinetic_energy": "F 100%"}, {"frequency_cm-1": 182, "symmetry": "B3g", "relative_intensity": null, "raman_active": true, "kinetic_energy": "F 100%"}, {"frequency_cm-1": 187, "symmetry": "B2g", "relative_intensity": null, "raman_active": true, "kinetic_energy": "F 100%"}, {"frequency_cm-1": 192, "symmetry": "B1g", "relative_intensity": null, "raman_active": true, "kinetic_energy": "F 100%"}, {"frequency_cm-1": 195, "symmetry": "B2u (∥ b)", "relative_intensity": 0, "raman_active": false, "kinetic_energy": "F 97%"}, {"frequency_cm-1": 195, "symmetry": "Au", "relative_intensity": null, "raman_active": false, "kinetic_energy": "F 61%, Ga 39%"}, {"frequency_cm-1": 196, "symmetry": "B1u (∥ c)", "relative_intensity": 76, "raman_active": false, "kinetic_energy": "F 57%, Ga 43%"}, {"frequency_cm-1": 210, "symmetry": "B3u (∥ a)", "relative_intensity": 74, "raman_active": false, "kinetic_energy": "F 58%, Ga 42%"}, {"frequency_cm-1": 239, "symmetry": "B2u (∥ b)", "relative_intensity": 2, "raman_active": false, "kinetic_energy": "F 75%, Ga 23%"}, {"frequency_cm-1": 248, "symmetry": "B1u (∥ c)", "relative_intensity": 1, "raman_active": false, "kinetic_energy": "F 67%, Ga 33%"}, {"frequency_cm-1": 283, "symmetry": "Ag", "relative_intensity": null, "raman_active": true, "kinetic_energy": "F 100%"}, {"frequency_cm-1": 295, "symmetry": "B2u (∥ b)", "relative_intensity": 22, "raman_active": false, "kinetic_energy": "F 77%, Ga 22%"}, {"frequency_cm-1": 358, "symmetry": "B2u (∥ b)", "relative_intensity": 16, "raman_active": false, "kinetic_energy": "Ga 71%, F 29%"}, {"frequency_cm-1": 362, "symmetry": "B3g", "relative_intensity": null, "raman_active": true, "kinetic_energy": "F 100%", "motion": "stretches Ga–F"}, {"frequency_cm-1": 492, "symmetry": "Ag", "relative_intensity": null, "raman_active": true, "kinetic_energy": "F 100%", "motion": "stretches Ga–F"}, {"frequency_cm-1": 507, "symmetry": "B1u (∥ c)", "relative_intensity": 59, "raman_active": false, "kinetic_energy": "F 88%", "motion": "stretches Ga–F"}, {"frequency_cm-1": 522, "symmetry": "B1u (∥ c)", "relative_intensity": 0, "raman_active": false, "kinetic_energy": "F 73%, Ga 27%", "motion": "stretches Ga–F"}, {"frequency_cm-1": 529, "symmetry": "B2u (∥ b)", "relative_intensity": 100, "raman_active": false, "kinetic_energy": "F 71%, Ga 29%", "motion": "stretches Ga–F"}, {"frequency_cm-1": 531, "symmetry": "Au", "relative_intensity": null, "raman_active": false, "kinetic_energy": "F 92%", "motion": "stretches Ga–F"}, {"frequency_cm-1": 535, "symmetry": "B3u (∥ a)", "relative_intensity": 58, "raman_active": false, "kinetic_energy": "F 92%", "motion": "stretches Ga–F"}, {"frequency_cm-1": 568, "symmetry": "B3g", "relative_intensity": null, "raman_active": true, "kinetic_energy": "F 100%", "motion": "stretches Ga–F"}]}, "ground_state": {"method": "r²SCAN", "program": "dft", "energy_above_hull_meV_per_atom": 29, "magnetic_order": "none"}, "notes_on_the_results": {"notes": ["The Born charges, as means over directions and each element's atoms, are 1.82 for In, 3.36 for Ga and −1.29 for F. A line's dipole needn't follow from the mean Born charges, since their principal values run from −2.01 to −0.63 for F.", "The polar mode at 30 cm⁻¹ is so soft that a small error in the forces would move it far.", "The remaining notes are on the crystal's structure and ground state.", "The crystal lies 29 meV per atom above another structure of this formula, one from OQMD in space group C2/c."]}, "run_times": {"this_property": ["r²SCAN DFPT Γ-point phonons, permittivity and Born charges with their ground state (12 atoms, 48 k-points, further k-points of its own for the field's response): 24 s on 16 vCPUs (AMD EPYC)."]}}